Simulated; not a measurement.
{"formula": "SiCl4", "space_group": "P2_1/c", "property": "relaxed structure and formation energy", "method": {"name": "r²SCAN+rVV10", "program": "dft", "known_error": "On crystals of molecules or chains in our tests, it missed measured formation enthalpies by 0.07 eV per atom and volumes by 3% on average. Its competing phases and elements may have used any of our builds. Put on one zero, their energies agreed within 0.13 meV per atom in nine of ten, but about one magnetic run in fifty ended in another state."}, "notes": ["A learned potential took the relaxation's first steps, and DFT finished it. No distortion of lower symmetry was looked for, except any that an order of spins or orbitals brings, so the crystal may be unstable against one.", "The hull is built from a list of measured and predicted phases of these elements, in the same method. Most of those were relaxed by a learned potential and then loosely by DFT, which in a few left the potential's cell as it was.", "The cohesive energy is relative to free atoms, and not to free molecules.", "A label such as Cl1 counts that element's sites, in the structure's order.", "The formation energy is relative to diamond Si and Cl₂ molecules.", "In a crystal of molecules, the gap in r²SCAN+rVV10 was typically 35 to 45% narrower than by G₀W₀ in our tests."], "caution": "Some of these results are doubtful; see the notes after them.", "structure": {"cell": {"a": 9.422, "b": 6.268, "c": 9.489, "beta": 102.29}, "sites": [["Si", "4e", 0.2485, 0.0746, 0.3615], ["Cl", "4e", 0.075, 0.0715, 0.1941], ["Cl", "4e", 0.1969, 0.5768, 0.0319], ["Cl", "4e", 0.3065, 0.1206, 0.9159], ["Cl", "4e", 0.4166, 0.5775, 0.8034]], "relaxed_in": "r²SCAN+rVV10", "before_relaxation": {"source": "a calculated one from the Materials Project", "space_group": "P2_1/c", "cell": {"a": 9.791, "b": 6.439, "c": 9.892, "beta": 103.31}, "sites": [["Si", "4e", 0.2495, 0.0713, 0.3561], ["Cl", "4e", 0.0809, 0.0672, 0.1937], ["Cl", "4e", 0.202, 0.5749, 0.0201], ["Cl", "4e", 0.3051, 0.1319, 0.9079], ["Cl", "4e", 0.4112, 0.576, 0.8017]]}}, "values": {"formation_energy_eV_per_atom": -1.501, "energy_above_hull_meV_per_atom": 0, "cohesive_energy_eV_per_atom": 3.51, "band_gap_eV": 6.21, "gap_is_direct": false, "least_direct_gap_eV": 6.29, "density_g_per_cm3": 2.06, "volume_Å3_per_atom": 27.37, "magnetic_order": "none", "dimensions_of_bonding": 0, "is_polar": false, "nearest_neighbours_Å": {"Si–Cl": 2.02}, "neighbours": {"Si": "4 Cl at 2.02 Å [SiCl₄ tetrahedron]", "Cl1": "1 Si at 2.02 Å", "Cl2": "1 Si at 2.02 Å", "Cl3": "1 Si at 2.02 Å", "Cl4": "1 Si at 2.02 Å"}, "lowest_mixture_of_other_formulas": [{"formula": "SiCl3", "space_group": "C2/m", "share_of_atoms": 0.8, "formation_energy_eV_per_atom": -1.38, "structure_is_by_analogy": true}, {"formula": "Cl2", "space_group": "Cmce", "share_of_atoms": 0.2, "formation_energy_eV_per_atom": -0.207, "structure_is_from": "the Materials Project"}], "energy_above_that_mixture_meV_per_atom": -355}, "measured": ["Measured on SiCl4 (phase not stated): density 1.9 g/cm³ (solid).", "Measured on SiCl4 (phase not stated): density 1.9 g/cm³ (176 K, solid)."], "notes_on_the_results": {"notes": ["The strongest bonds, judged by their lengths, form separate SiCl₄ groups, and the shortest contact between those is Cl–Cl at 3.65 Å.", "Another structure of this formula, one built by analogy with a form of SiBr₄, in space group Pa-3, is level with the crystal, and has nearly the same volume.", "No moments survive from a start with parallel spins.", "The band gap is indirect, from the zone-boundary point k = (0.5, 0, 0) to Γ. The least direct gap lies at Γ. Here k is in the reciprocal axes of the conventional cell."]}, "run_times": {"relaxation_and_ground_state": ["r²SCAN+rVV10 single point (20 atoms, 18 k-points, spin-polarised): 9 s on 16 vCPUs (AMD EPYC).", "r²SCAN+rVV10 relaxation, 2 runs (20 atoms): 10 s (18 k-points, 7 steps) and 11 s (72 k-points, 2 steps) on 16 vCPUs (AMD EPYC).", "r²SCAN+rVV10 single point with band energies, 2 runs (20 atoms, 18 k-points): 8 s (bands at 25 k-points) and 15 s (bands at 73 k-points) on 16 vCPUs (AMD EPYC).", "Together these used 14 vCPU-minutes."]}}